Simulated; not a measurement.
{"formula": "Zr6FeGa2", "space_group": "P-62m", "property": "surface energy and work function", "of": {"face": "(1 1 -2 0)", "terminations": ["Zr, with 2 Zr at 0.38 Å beneath it as cut", "2 Zr, with FeGa2 at 0.97 Å beneath it as cut"]}, "method": {"name": "r²SCAN on a slab", "program": "dft", "known_error": "In our r²SCAN tests on four faces of Fe and Ni, work functions were 0.25 to 1.0 eV too low, and Fe's mean surface energy matched measurement; other magnets' are untested."}, "notes": ["The slab was started in the crystal's magnetic order, and no other was tried at the face.", "The surface stress is rough: in our test on one face of a metal, it went from 0.8 to 1.9 N/m with the mesh and the thickness.", "The moments are sizes, for each element's outermost atoms, however deep those lie. Each is within a sphere whose radius is about 0.4 of its atom's shortest bond, so a change in that bond at the face changes the value by that alone.", "The cut breaks 21.9 Zr–Zr (3.20 to 3.23 Å), 17.5 Zr–Ga (2.92 to 3.00 Å) and 2.2 Zr–Fe (3.14 Å) bonds per nm², for the two new faces together.", "The slab's two sides differ, so its energy and stress are their means, and any pair of numbers is in the order of the terminations.", "The slab is bare and stoichiometric. A learned potential (PET-OMat) chose its cut and starting positions, from which r²SCAN relaxed it, with its middle held. A reconstruction may have been missed, and no other thickness was tried.", "The remaining notes are on the crystal's structure and ground state.", "r²SCAN puts the magnetic metals Cr, Fe and Co too low in energy beside many of their compounds, so one that has been made can seem unstable, most of all where that element is among its competing phases.", "r²SCAN can give a metal moments that are too large, or that the real one lacks, and can choose the wrong order."], "structure": {"cell": {"a": 7.844, "c": 3.363}, "sites": [["Zr", "3f", 0.4021, 0, 0], ["Zr", "3g", 0.7501, 0, 0.5], ["Fe", "1a", 0, 0, 0], ["Ga", "2d", "1/3", "2/3", 0.5]], "relaxed_in": "r²SCAN", "starting_structure": "a calculated one from the Materials Project", "slab": {"atoms": 36, "thickness_A": 15.7, "surface_cell": {"a": 3.36, "b": 13.6, "gamma": 90.0}}}, "values": {"mean_surface_energy_J_per_m2": 1.65, "work_function_eV": [3.61, 3.4], "mean_tensile_surface_stress_averaged_over_directions_N_per_m": 1.1, "outer_atoms_move_out_from_slab_middle_A": [{"Zr": -0.04}, {"Zr": -0.13}], "moment_within_spheres_of_topmost_atoms_μB": [{"Fe": 1.42}, {"Fe": 0.03}], "their_moment_within_spheres_in_the_crystal_μB": [{"Fe": 1.37}, {"Fe": 1.37}]}, "ground_state": {"method": "r²SCAN", "program": "dft", "energy_above_hull_meV_per_atom": 40, "magnetic_order": "antiferromagnetic"}, "run_times": {"this_property": ["The learned potential PET-OMat, first guess at the structure, which DFT may not use (18 atoms): 8 s on 4 vCPUs (Intel Xeon).", "The learned potential PET-OMat, screening and relaxations of candidate slabs, 4 runs: from 29 s (at most 96 atoms, 1 face) to 89 s (at most 96 atoms, 7 faces) on 16 vCPUs, summing to 3.6 min.", "r²SCAN relaxation in a fixed cell, 4 runs (spin-polarised, cell with vacuum): from 1.9 min (18 atoms, 55 k-points, 5 steps) to 12 min (72 atoms, 15 k-points, 7 steps) on 16 vCPUs (AMD EPYC), summing to 25 min.", "r²SCAN single point, 5 runs (spin-polarised): from 1.7 min (18 atoms, 595 k-points) to 4.9 min (36 atoms, 68 k-points, cell with vacuum) on 16 vCPUs (AMD EPYC), summing to 13 min.", "r²SCAN single point, 2 runs (72 atoms, 28 k-points, spin-polarised, cell with vacuum): 5.0 to 7.4 min each on 32 vCPUs (AMD EPYC).", "Together these used 18 vCPU-hours.", "These runs were for 4 cuts of its faces together."]}}